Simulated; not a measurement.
{"formula": "K2Sn2Ge2O7", "space_group": "P-3m1", "property": "refractive index and optical absorption", "method": {"name": "r²SCAN by independent particles, moved to HSE06's gap, without excitons, local fields, phonons or spin–orbit coupling", "program": "dft", "known_error": "In our tests on 54 crystals with direct gaps over 1.2 eV, it missed the refractive index measured below the gap by 3% on average, while Abbe numbers were about a quarter too high, and absorption near the edge was often only half the measured."}, "notes": ["The onsets share the error of HSE06's gap. In our tests on 31 oxides and halides of Zn, Cd, Ga, In, Ge, Sn or Sb, HSE06's gap was nearly always narrower than the measured one, by 0.55 eV on average.", "Coordinates of k are in the reciprocal axes of the conventional cell.", "The remaining notes are on the crystal's structure and ground state.", "The gap in r²SCAN is typically 20 to 30% too narrow, by our tests."], "values": {"refractive_index_at_long_wavelengths": 1.9, "electronic_permittivity": 3.6, "refractive_index_at_589_nm": 1.97, "refractive_index_at_589_nm_by_polarisation": {"across c": 2.02, "along c": 1.87}, "birefringence_at_long_wavelengths": 0.103, "birefringence_at_589_nm": 0.144, "abbe_number": 16, "onset_of_direct_absorption_at_1_per_μm_eV": 4.06, "onset_above_band_gap_eV": 0.75, "onset_of_direct_absorption_at_10_per_μm_eV": 4.13, "direct_absorption_at_589_nm_per_μm": 0, "efficiency_of_an_ideal_solar_cell_0.5_μm_thick_by_direct_absorption_percent": 0.0}, "structure": {"cell": {"a": 5.713, "c": 7.824}, "sites": [["K", "2d", "1/3", "2/3", 0.4082], ["Sn", "2d", "1/3", "2/3", 0.8698], ["Ge", "2c", 0, 0, 0.2244], ["O", "1a", 0, 0, 0], ["O", "6i", 0.1675, 0.8325, 0.7054]], "relaxed_in": "r²SCAN", "starting_structure": "a calculated one, made by putting other elements into a structure from the Materials Project or the Crystallography Open Database and relaxing it with the learned potential PET-OMat"}, "ground_state": {"method": "r²SCAN", "program": "dft", "energy_above_hull_meV_per_atom": 0, "magnetic_order": "none"}, "notes_on_the_results": {"notes": ["Every transition is moved up by 0.58 eV, which makes the least direct gap 4.06 eV, as in HSE06. The band gap in HSE06 is 3.31 eV, and without phonons nothing is absorbed between the two.", "The transition across r²SCAN's least direct gap, at a point near k = (0.31, 0.31, 0), is allowed: its Kane energy 2|p|²/m is 1.83 eV, as a mean over polarisations (2.7 across c and 0.00 along c). Another strong transition lies only 0.13 eV higher, and isn't counted.", "Some polarisation reaches 1 per μm at 4.06 eV, and at 4.15 eV all of them do, a spread of 0.09 eV. By axis, it is first reached at 4.06 eV across c and 4.15 eV along c.", "Up to 11 eV, the mean ε₂, smoothed by 0.1 eV, has 5 peaks, of which the lowest in energy and the most prominent are 6.5 at 4.4 eV, 4.4 at 6.5 eV, 3.1 at 7.8 eV and 2.3 at 9.2 eV.", "The remaining notes are on the crystal's structure and ground state.", "The crystal's relaxation began in space group P-3 with 13 atoms in the primitive cell, and ended within 0.03 Å of the higher symmetry of space group P-3m1."]}, "run_times": {"this_property": ["HSE06 single point with band energies (13 atoms, 48 k-points, bands at 6 k-points): 26 s on 16 vCPUs (AMD EPYC).", "r²SCAN single point with independent-particle optics (13 atoms, 100 k-points, 103 bands, k·p interpolation between the k-points): 32 s on 4 vCPUs (Intel Xeon).", "r²SCAN single point with independent-particle optics (13 atoms, 100 k-points, 1 k-point for the optics, 23 empty bands): 13 s on 4 vCPUs (Intel Xeon).", "Together these used 9.9 vCPU-minutes."]}}